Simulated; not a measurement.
{"material": "amorphous Nd₂O₃ on InP", "family": "amorphous insulators on silicon, germanium and other cubic channels", "design": {"channel": "InP", "host": "Nd", "guest": null, "share": 0.4, "nitrogen": 0}, "what": "one periodic stack of amorphous Nd₂O₃ and InP(001), with two interfaces", "formula": "In48Nd52O90P40", "method": "A stack is periodic, with two abrupt interfaces on InP(001), and has no native oxide, interlayer, hydrogen or fixed charge. Both of the channel's faces end in In. The insulator has just enough extra anions to take the electrons of the faces' cut bonds. The insulator was melted and quenched between the faces by the learned potential PET-MAD, with every mass set to 25 u, under restraints that keep the channel whole, its back bonds free of anions, the anions apart and the film unpolarised. Then r²SCAN relaxed it for up to about eight steps at one k-point, with the channel's inner planes held, and lined up the two sides by the potentials at their atoms. The insulator's edges are medians over 6 cells of the glass alone, which PET-MAD quenched and r²SCAN relaxed. They are from PBE0 with 1/ε∞ of exact exchange, in one snapshot of PET-MAD's zero-point and 300 K vibrations. The channel's edges are HSE06's at r²SCAN's lattice, with the valence edge raised as spin–orbit coupling raises r²SCAN's. The code is our DFT code, but for the channel's lattice and spin–orbit shift and the glass's ε∞, which are VASP's.", "check_against_measurements": {"summary": "This method failed its check, against internal photoemission from one group on 12 channels and photoemission from seven groups on silicon. Between channels, a change in the insulator's conduction edge over the channel's valence edge was 0.68 eV off (root mean square), where 0.5 was allowed and predicting no change gives 0.70. A change of insulator was 0.69 eV off for electrons, against 0.64, and 0.87 for holes, against 0.92. Without silica, both were about twice as far off as predicting no change. Against internal photoemission, the conduction edges of insulators other than silica lay 0.5 eV too low on silicon, on average, and 0.5 eV too high on germanium. Barriers for holes were 0.7 eV too high on average, and Al₂O₃'s and HfO₂'s on silicon 0.9 to 2.3 eV too high. Nine of the alloy channels weren't compared, SiGe among them. The channel's gap, which the barrier for electrons subtracts, is unchecked, as are the density, the permittivity and the bonds.", "properties": {}}, "known_limit": "Where our DFT code holds a lanthanide's 4f shell in the core, it uses pslibrary's PAW files with an added f projector. That projector was set by agreement with VASP, so a repeat in VASP isn't wholly independent.", "caveats": ["The potential feels no long-range field, and it sets where the ions near the interface end up, and so the interface's dipole. Melting eight pairs again in r²SCAN moved their mean barriers by up to 0.7 eV, and the standard errors leave that out.", "A stack has a gap if r²SCAN gives it over 0.3 eV at its one k-point. The others are averaged in, and the mean is unsound if they are the majority.", "The learned potential treated Nd as La. DFT has Nd with its 4f shell in the core, so the edges leave out any 4f levels.", "By our own rule, a cell is partly crystallised if its cations' strongest Bragg peak is over half a perfect crystal's. Glassy ones have 0.15 to 0.4 of it, and some lie between.", "The hybrid's gaps of these glasses can miss those of real films by about 2 eV either way. Silica's is 9.9 eV against a measured 8.9 (Afanas'ev and Stesmans, 2000)."], "this_stack": {"electron_barrier_ev": 2.153, "hole_barrier_ev": 1.47, "r2scan_gap_at_one_k_point_ev": 1.596}, "mean_of_all_stacks": {"electron_barrier_ev": 2.23, "hole_barrier_ev": 1.393, "percent_with_a_gap": 100.0}, "partly_crystallised": false, "strongest_bragg_peak_of_the_cations": 0.25, "mean_atom_of_the_channel_faces": {"bonds_to_insulator_anions": 2.188, "bonds_to_insulator_cations": 0.0, "bonds_along_the_face": 0.0, "share_with_under_four_bonds": 0.0}, "largest_force_left_ev_angstrom": 0.499, "quench_ps": 13.8, "structure_from_learned_potential": {"lattice_angstrom": [[11.81, 0.0, 0.0], [0.0, 11.81, 0.0], [0.0, 0.0, 35.108]], "sites_fractional": [["In", 0.0047, 0.0246, 0.4237], ["In", 0.2339, 0.2429, 0.4319], ["In", 0.0209, 0.5156, 0.4301], ["In", 0.2515, 0.7333, 0.4219], ["In", 0.4932, 0.0517, 0.4279], ["In", 0.7433, 0.2383, 0.4132], ["In", 0.4992, 0.5034, 0.4201], ["In", 0.7444, 0.7235, 0.4141], ["P", 0.1217, 0.3723, 0.3845], ["P", 0.3642, 0.1345, 0.3777], ["P", 0.128, 0.8792, 0.3857], ["P", 0.3737, 0.6201, 0.3767], ["P", 0.6217, 0.377, 0.3779], ["P", 0.8786, 0.1207, 0.3752], ["P", 0.619, 0.8792, 0.3856], ["P", 0.8883, 0.6112, 0.379], ["In", 0.0034, 0.2544, 0.3366], ["In", 0.2503, 0.9993, 0.3371], ["In", 0.0043, 0.7533, 0.3379], ["In", 0.2438, 0.493, 0.3371], ["In", 0.4964, 0.2484, 0.3356], ["In", 0.7439, 0.9924, 0.3372], ["In", 0.5037, 0.7541, 0.3376], ["In", 0.751, 0.4987, 0.3355], ["P", 0.125, 0.125, 0.2943], ["P", 0.375, 0.375, 0.2943], ["P", 0.125, 0.625, 0.2943], ["P", 0.375, 0.875, 0.2943], ["P", 0.625, 0.125, 0.2943], ["P", 0.875, 0.375, 0.2943], ["P", 0.625, 0.625, 0.2943], ["P", 0.875, 0.875, 0.2943], ["In", 0.0, 0.0, 0.2523], ["In", 0.25, 0.25, 0.2523], ["In", 0.0, 0.5, 0.2523], ["In", 0.25, 0.75, 0.2523], ["In", 0.5, 0.0, 0.2523], ["In", 0.75, 0.25, 0.2523], ["In", 0.5, 0.5, 0.2523], ["In", 0.75, 0.75, 0.2523], ["P", 0.125, 0.375, 0.2102], ["P", 0.375, 0.125, 0.2102], ["P", 0.125, 0.875, 0.2102], ["P", 0.375, 0.625, 0.2102], ["P", 0.625, 0.375, 0.2102], ["P", 0.875, 0.125, 0.2102], ["P", 0.625, 0.875, 0.2102], ["P", 0.875, 0.625, 0.2102], ["In", 0.0, 0.25, 0.1682], ["In", 0.25, 0.0, 0.1682], ["In", 0.0, 0.75, 0.1682], ["In", 0.25, 0.5, 0.1682], ["In", 0.5, 0.25, 0.1682], ["In", 0.75, 0.0, 0.1682], ["In", 0.5, 0.75, 0.1682], ["In", 0.75, 0.5, 0.1682], ["P", 0.125, 0.125, 0.1261], ["P", 0.375, 0.375, 0.1261], ["P", 0.125, 0.625, 0.1261], ["P", 0.375, 0.875, 0.1261], ["P", 0.625, 0.125, 0.1261], ["P", 0.875, 0.375, 0.1261], ["P", 0.625, 0.625, 0.1261], ["P", 0.875, 0.875, 0.1261], ["In", 0.9947, 0.0035, 0.0831], ["In", 0.2568, 0.2452, 0.0844], ["In", 0.0039, 0.4967, 0.0838], ["In", 0.247, 0.7508, 0.0841], ["In", 0.505, 0.0008, 0.0829], ["In", 0.7591, 0.2424, 0.0825], ["In", 0.4995, 0.5018, 0.0847], ["In", 0.7493, 0.7541, 0.0835], ["P", 0.134, 0.3699, 0.0417], ["P", 0.3886, 0.1321, 0.0383], ["P", 0.1264, 0.8807, 0.0414], ["P", 0.3712, 0.6254, 0.0421], ["P", 0.6377, 0.3834, 0.0439], ["P", 0.8697, 0.1127, 0.0346], ["P", 0.6377, 0.8887, 0.0388], ["P", 0.8849, 0.6317, 0.0417], ["In", 0.0323, 0.2186, 0.003], ["In", 0.2629, 0.9958, 0.0002], ["In", 0.9896, 0.7746, 0.9991], ["In", 0.2788, 0.474, 0.0002], ["In", 0.509, 0.2755, 0.9998], ["In", 0.755, 0.9773, 0.9782], ["In", 0.4997, 0.7599, 0.006], ["In", 0.7369, 0.5321, 0.0032], ["O", 0.6136, 0.6427, 0.9764], ["Nd", 0.6296, 0.3388, 0.8205], ["O", 0.3568, 0.6558, 0.7202], ["Nd", 0.2422, 0.004, 0.6728], ["Nd", 0.7899, 0.2733, 0.9247], ["O", 0.3894, 0.8864, 0.6816], ["O", 0.6831, 0.8014, 0.8653], ["Nd", 0.4212, 0.2758, 0.51], ["O", 0.1419, 0.1809, 0.8034], ["O", 0.8106, 0.8935, 0.636], ["O", 0.3512, 0.7295, 0.4715], ["O", 0.1144, 0.9768, 0.6154], ["Nd", 0.9302, 0.7347, 0.6484], ["O", 0.8151, 0.0078, 0.8267], ["O", 0.0925, 0.4215, 0.7048], ["Nd", 0.5629, 0.502, 0.5656], ["Nd", 0.9874, 0.2732, 0.4956], ["Nd", 0.7306, 0.0805, 0.5014], ["Nd", 0.0813, 0.7993, 0.8926], ["O", 0.574, 0.5159, 0.7838], ["O", 0.5512, 0.876, 0.6117], ["Nd", 0.7208, 0.2335, 0.5897], ["Nd", 0.1826, 0.6081, 0.6904], ["O", 0.2864, 0.6756, 0.6265], ["O", 0.8258, 0.6196, 0.6045], ["O", 0.5498, 0.0111, 0.7325], ["Nd", 0.568, 0.4827, 0.9285], ["O", 0.6191, 0.6197, 0.4406], ["Nd", 0.7052, 0.6734, 0.7412], ["Nd", 0.9822, 0.556, 0.5659], ["O", 0.7853, 0.0584, 0.7058], ["Nd", 0.2521, 0.4854, 0.6029], ["O", 0.8427, 0.6156, 0.7964], ["Nd", 0.8516, 0.7961, 0.8255], ["O", 0.8601, 0.84, 0.9656], ["O", 0.0912, 0.7905, 0.6831], ["O", 0.785, 0.4912, 0.9465], ["Nd", 0.7411, 0.7284, 0.9242], ["O", 0.4221, 0.4101, 0.9746], ["O", 0.2188, 0.3528, 0.4802], ["O", 0.1121, 0.9968, 0.8803], ["Nd", 0.4616, 0.0328, 0.5811], ["Nd", 0.8874, 0.4961, 0.8473], ["Nd", 0.9039, 0.8239, 0.5044], ["Nd", 0.4406, 0.8485, 0.7458], ["Nd", 0.1474, 0.2318, 0.7319], ["Nd", 0.4472, 0.2654, 0.6567], ["O", 0.1035, 0.5725, 0.8778], ["O", 0.0825, 0.0237, 0.7152], ["O", 0.3097, 0.3379, 0.761], ["O", 0.5921, 0.2723, 0.9471], ["Nd", 0.0197, 0.5152, 0.9369], ["O", 0.3264, 0.5536, 0.8277], ["Nd", 0.2589, 0.0413, 0.8365], ["Nd", 0.4448, 0.4768, 0.7341], ["O", 0.636, 0.9011, 0.9367], ["Nd", 0.9969, 0.3598, 0.6501], ["O", 0.3046, 0.1367, 0.5398], ["O", 0.8952, 0.6912, 0.8822], ["O", 0.0602, 0.4507, 0.804], ["O", 0.1769, 0.6001, 0.5521], ["O", 0.0913, 0.3536, 0.5855], ["O", 0.3251, 0.1595, 0.7036], ["O", 0.6579, 0.2153, 0.8732], ["O", 0.6026, 0.7912, 0.7855], ["Nd", 0.4634, 0.7096, 0.6589], ["Nd", 0.4402, 0.8535, 0.9136], ["O", 0.9348, 0.2911, 0.8734], ["O", 0.681, 0.5013, 0.8651], ["O", 0.108, 0.1327, 0.4562], ["O", 0.5869, 0.6292, 0.6144], ["O", 0.1428, 0.6225, 0.4501], ["Nd", 0.0865, 0.169, 0.9102], ["O", 0.8379, 0.4025, 0.6924], ["Nd", 0.633, 0.9653, 0.6682], ["O", 0.9482, 0.2514, 0.7477], ["O", 0.8403, 0.6382, 0.6938], ["O", 0.0587, 0.6989, 0.9518], ["Nd", 0.6818, 0.0139, 0.8786], ["O", 0.3664, 0.1544, 0.4622], ["Nd", 0.4537, 0.2177, 0.8943], ["O", 0.9833, 0.3013, 0.9529], ["O", 0.0572, 0.8002, 0.8186], ["O", 0.9916, 0.7527, 0.5602], ["Nd", 0.266, 0.346, 0.8238], ["Nd", 0.1524, 0.6239, 0.8095], ["Nd", 0.9445, 0.0489, 0.6623], ["O", 0.0582, 0.5636, 0.6291], ["O", 0.2028, 0.4923, 0.9481], ["O", 0.5823, 0.1252, 0.6272], ["O", 0.7319, 0.8915, 0.5257], ["O", 0.4593, 0.0178, 0.8787], ["O", 0.6061, 0.7984, 0.7014], ["Nd", 0.9328, 0.2041, 0.8115], ["Nd", 0.1832, 0.7935, 0.5857], ["O", 0.8671, 0.1815, 0.5356], ["Nd", 0.5423, 0.7674, 0.4834], ["O", 0.799, 0.0824, 0.9312], ["O", 0.4348, 0.2341, 0.8234], ["O", 0.462, 0.4506, 0.4747], ["O", 0.3784, 0.8735, 0.9763], ["Nd", 0.1636, 0.1577, 0.5913], ["O", 0.9016, 0.9873, 0.4697], ["O", 0.2725, 0.7721, 0.8868], ["O", 0.0974, 0.1934, 0.6566], ["O", 0.3398, 0.9895, 0.7792], ["O", 0.8543, 0.8405, 0.7563], ["O", 0.4962, 0.6573, 0.901], ["O", 0.6361, 0.1364, 0.4453], ["O", 0.8237, 0.3015, 0.4612], ["O", 0.1486, 0.1091, 0.9721], ["O", 0.8159, 0.6954, 0.4691], ["O", 0.6717, 0.1822, 0.7769], ["Nd", 0.5649, 0.6433, 0.8353], ["O", 0.5799, 0.1598, 0.5422], ["O", 0.9616, 0.4763, 0.487], ["O", 0.4753, 0.9544, 0.4783], ["O", 0.7303, 0.4287, 0.5395], ["O", 0.8576, 0.2088, 0.6377], ["O", 0.5446, 0.2977, 0.7137], ["O", 0.3752, 0.4328, 0.5526], ["O", 0.2533, 0.2081, 0.879], ["Nd", 0.75, 0.2487, 0.7193], ["Nd", 0.7167, 0.985, 0.7663], ["Nd", 0.2717, 0.5378, 0.4967], ["O", 0.8194, 0.3685, 0.8022], ["O", 0.0854, 0.6433, 0.7474], ["Nd", 0.7571, 0.493, 0.4815], ["Nd", 0.0423, 0.847, 0.746], ["Nd", 0.3035, 0.5702, 0.8951], ["Nd", 0.947, 0.4753, 0.7483], ["Nd", 0.7148, 0.515, 0.6537], ["O", 0.3319, 0.1249, 0.6212], ["O", 0.603, 0.6678, 0.5329], ["O", 0.6126, 0.3731, 0.6171], ["O", 0.3472, 0.4377, 0.6601], ["Nd", 0.4475, 0.1625, 0.758], ["O", 0.5847, 0.5646, 0.6974], ["Nd", 0.2884, 0.9937, 0.4953], ["O", 0.3072, 0.9, 0.5514], ["O", 0.4381, 0.4108, 0.885], ["Nd", 0.6954, 0.7772, 0.5838]]}, "structure_after_r2scan": {"lattice_angstrom": [[11.81, 0.0, 0.0], [0.0, 11.81, 0.0], [0.0, 0.0, 35.108]], "sites_fractional": [["In", 0.0079, 0.0204, 0.4291], ["In", 0.2308, 0.2437, 0.4366], ["In", 0.0115, 0.4832, 0.4344], ["In", 0.237, 0.7156, 0.4234], ["In", 0.4978, 0.0618, 0.4316], ["In", 0.7533, 0.2492, 0.4175], ["In", 0.4901, 0.4975, 0.4209], ["In", 0.7395, 0.7159, 0.4178], ["P", 0.1241, 0.3652, 0.3843], ["P", 0.3645, 0.1328, 0.3803], ["P", 0.1239, 0.8732, 0.3874], ["P", 0.3713, 0.6199, 0.3767], ["P", 0.6205, 0.3738, 0.3793], ["P", 0.8811, 0.1202, 0.3796], ["P", 0.6206, 0.8775, 0.3876], ["P", 0.8852, 0.6037, 0.3821], ["In", 0.0019, 0.251, 0.3374], ["In", 0.2497, 0.9967, 0.3392], ["In", 0.9991, 0.7478, 0.3399], ["In", 0.2427, 0.4913, 0.3375], ["In", 0.4948, 0.2457, 0.3369], ["In", 0.7458, 0.9923, 0.3395], ["In", 0.5037, 0.7549, 0.3389], ["In", 0.7496, 0.4978, 0.337], ["P", 0.125, 0.125, 0.2943], ["P", 0.375, 0.375, 0.2943], ["P", 0.125, 0.625, 0.2943], ["P", 0.375, 0.875, 0.2943], ["P", 0.625, 0.125, 0.2943], ["P", 0.875, 0.375, 0.2943], ["P", 0.625, 0.625, 0.2943], ["P", 0.875, 0.875, 0.2943], ["In", 0.0, 0.0, 0.2523], ["In", 0.25, 0.25, 0.2523], ["In", 0.0, 0.5, 0.2523], ["In", 0.25, 0.75, 0.2523], ["In", 0.5, 0.0, 0.2523], ["In", 0.75, 0.25, 0.2523], ["In", 0.5, 0.5, 0.2523], ["In", 0.75, 0.75, 0.2523], ["P", 0.125, 0.375, 0.2102], ["P", 0.375, 0.125, 0.2102], ["P", 0.125, 0.875, 0.2102], ["P", 0.375, 0.625, 0.2102], ["P", 0.625, 0.375, 0.2102], ["P", 0.875, 0.125, 0.2102], ["P", 0.625, 0.875, 0.2102], ["P", 0.875, 0.625, 0.2102], ["In", 0.0, 0.25, 0.1682], ["In", 0.25, 0.0, 0.1682], ["In", 0.0, 0.75, 0.1682], ["In", 0.25, 0.5, 0.1682], ["In", 0.5, 0.25, 0.1682], ["In", 0.75, 0.0, 0.1682], ["In", 0.5, 0.75, 0.1682], ["In", 0.75, 0.5, 0.1682], ["P", 0.125, 0.125, 0.1261], ["P", 0.375, 0.375, 0.1261], ["P", 0.125, 0.625, 0.1261], ["P", 0.375, 0.875, 0.1261], ["P", 0.625, 0.125, 0.1261], ["P", 0.875, 0.375, 0.1261], ["P", 0.625, 0.625, 0.1261], ["P", 0.875, 0.875, 0.1261], ["In", 0.9961, 0.0034, 0.0816], ["In", 0.2556, 0.2477, 0.0821], ["In", 0.0041, 0.4962, 0.0824], ["In", 0.2489, 0.7505, 0.0829], ["In", 0.5039, 0.0023, 0.0814], ["In", 0.7595, 0.2432, 0.0812], ["In", 0.5, 0.5013, 0.0826], ["In", 0.7479, 0.7547, 0.0829], ["P", 0.1363, 0.3753, 0.0381], ["P", 0.39, 0.1358, 0.0356], ["P", 0.1289, 0.8805, 0.0395], ["P", 0.3767, 0.6316, 0.04], ["P", 0.6384, 0.3823, 0.0418], ["P", 0.8734, 0.1154, 0.0332], ["P", 0.6403, 0.8917, 0.0383], ["P", 0.8799, 0.6303, 0.0413], ["In", 0.0332, 0.2233, 0.9984], ["In", 0.2663, 0.9963, 0.9974], ["In", 0.9881, 0.7705, 0.9988], ["In", 0.2816, 0.4861, 0.9958], ["In", 0.5109, 0.2818, 0.9942], ["In", 0.7562, 0.9831, 0.9769], ["In", 0.508, 0.765, 0.0017], ["In", 0.7358, 0.5307, 0.9994], ["O", 0.619, 0.6458, 0.9718], ["Nd", 0.6292, 0.3527, 0.8153], ["O", 0.3398, 0.6392, 0.7183], ["Nd", 0.231, 0.0053, 0.6729], ["Nd", 0.7848, 0.2844, 0.9171], ["O", 0.3646, 0.8778, 0.6854], ["O", 0.6973, 0.8159, 0.8665], ["Nd", 0.4479, 0.2787, 0.5144], ["O", 0.1124, 0.1794, 0.7979], ["O", 0.8019, 0.8849, 0.6375], ["O", 0.3426, 0.6999, 0.4721], ["O", 0.106, 0.9804, 0.6164], ["Nd", 0.9124, 0.7254, 0.6481], ["O", 0.8088, 0.0146, 0.8243], ["O", 0.0797, 0.4184, 0.701], ["Nd", 0.5433, 0.5099, 0.5705], ["Nd", 0.984, 0.2963, 0.5071], ["Nd", 0.7276, 0.0721, 0.5056], ["Nd", 0.0843, 0.7893, 0.8941], ["O", 0.5662, 0.5303, 0.7844], ["O", 0.5427, 0.8833, 0.6132], ["Nd", 0.7026, 0.237, 0.5907], ["Nd", 0.1692, 0.6031, 0.6873], ["O", 0.2772, 0.6692, 0.6271], ["O", 0.8122, 0.6153, 0.6034], ["O", 0.5442, 0.0253, 0.7317], ["Nd", 0.5639, 0.4871, 0.9237], ["O", 0.6107, 0.6109, 0.445], ["Nd", 0.6914, 0.6842, 0.7418], ["Nd", 0.9812, 0.5684, 0.5663], ["O", 0.7806, 0.0548, 0.7033], ["Nd", 0.2396, 0.4849, 0.6006], ["O", 0.7911, 0.6458, 0.8044], ["Nd", 0.8623, 0.8181, 0.8257], ["O", 0.8654, 0.8471, 0.9651], ["O", 0.0752, 0.7812, 0.6771], ["O", 0.7846, 0.4864, 0.9438], ["Nd", 0.7533, 0.7368, 0.9241], ["O", 0.4332, 0.4284, 0.9756], ["O", 0.159, 0.3594, 0.4778], ["O", 0.0832, 0.9863, 0.8808], ["Nd", 0.454, 0.0357, 0.5845], ["Nd", 0.8799, 0.5062, 0.8429], ["Nd", 0.8939, 0.8236, 0.5087], ["Nd", 0.4385, 0.8677, 0.7463], ["Nd", 0.1306, 0.2345, 0.7271], ["Nd", 0.4356, 0.2628, 0.6596], ["O", 0.1016, 0.5798, 0.8739], ["O", 0.0693, 0.0178, 0.7118], ["O", 0.29, 0.3331, 0.7572], ["O", 0.5842, 0.2798, 0.9401], ["Nd", 0.0291, 0.5093, 0.9303], ["O", 0.2972, 0.5317, 0.8215], ["Nd", 0.2023, 0.0333, 0.8272], ["Nd", 0.4375, 0.4809, 0.7387], ["O", 0.6402, 0.8968, 0.9382], ["Nd", 0.9843, 0.354, 0.6461], ["O", 0.3154, 0.1538, 0.5429], ["O", 0.9034, 0.7016, 0.8803], ["O", 0.0388, 0.4631, 0.8007], ["O", 0.1727, 0.6073, 0.5517], ["O", 0.0775, 0.3424, 0.5792], ["O", 0.3112, 0.159, 0.7035], ["O", 0.6564, 0.2212, 0.8669], ["O", 0.5934, 0.8104, 0.7849], ["Nd", 0.4487, 0.7077, 0.6636], ["Nd", 0.4466, 0.853, 0.9101], ["O", 0.918, 0.3092, 0.8676], ["O", 0.6838, 0.4902, 0.8647], ["O", 0.1292, 0.1082, 0.4619], ["O", 0.5744, 0.6366, 0.6181], ["O", 0.1269, 0.6056, 0.4511], ["Nd", 0.0865, 0.1598, 0.9076], ["O", 0.8258, 0.399, 0.6858], ["Nd", 0.6313, 0.9661, 0.6678], ["O", 0.933, 0.2611, 0.7416], ["O", 0.8301, 0.6332, 0.6971], ["O", 0.0492, 0.6901, 0.9515], ["Nd", 0.6853, 0.0189, 0.8795], ["O", 0.3753, 0.173, 0.4657], ["Nd", 0.4566, 0.2185, 0.8832], ["O", 0.9877, 0.2998, 0.9469], ["O", 0.0659, 0.8164, 0.8102], ["O", 0.9892, 0.7632, 0.5638], ["Nd", 0.2482, 0.3401, 0.8187], ["Nd", 0.1383, 0.6237, 0.8045], ["Nd", 0.9373, 0.0451, 0.6587], ["O", 0.0524, 0.5493, 0.6282], ["O", 0.2128, 0.4993, 0.9423], ["O", 0.5738, 0.1308, 0.63], ["O", 0.7319, 0.8917, 0.5317], ["O", 0.4877, 0.0198, 0.8816], ["O", 0.5915, 0.8065, 0.7022], ["Nd", 0.899, 0.2181, 0.8052], ["Nd", 0.1776, 0.7967, 0.588], ["O", 0.8422, 0.1935, 0.5358], ["Nd", 0.5217, 0.7565, 0.4834], ["O", 0.7927, 0.0946, 0.9311], ["O", 0.4401, 0.2609, 0.8173], ["O", 0.422, 0.4322, 0.4696], ["O", 0.3836, 0.876, 0.9723], ["Nd", 0.165, 0.1549, 0.5928], ["O", 0.9003, 0.9848, 0.4744], ["O", 0.2757, 0.7736, 0.8867], ["O", 0.0894, 0.1947, 0.6554], ["O", 0.3331, 0.0004, 0.7804], ["O", 0.8438, 0.8432, 0.7569], ["O", 0.5005, 0.6606, 0.8941], ["O", 0.6431, 0.1488, 0.4511], ["O", 0.8544, 0.3496, 0.4545], ["O", 0.1506, 0.109, 0.9683], ["O", 0.8069, 0.6945, 0.4732], ["O", 0.7065, 0.1913, 0.7765], ["Nd", 0.6033, 0.6595, 0.8337], ["O", 0.5778, 0.1458, 0.5447], ["O", 0.9413, 0.4858, 0.5061], ["O", 0.4653, 0.9486, 0.4767], ["O", 0.6674, 0.4065, 0.5349], ["O", 0.8478, 0.2033, 0.6344], ["O", 0.5338, 0.3021, 0.7165], ["O", 0.3691, 0.4344, 0.5511], ["O", 0.2451, 0.1877, 0.8698], ["Nd", 0.743, 0.2438, 0.7141], ["Nd", 0.7122, 0.9907, 0.765], ["Nd", 0.2578, 0.5272, 0.4972], ["O", 0.8107, 0.3969, 0.7938], ["O", 0.0679, 0.6415, 0.7435], ["Nd", 0.7487, 0.5011, 0.4869], ["Nd", 0.0268, 0.8391, 0.7404], ["Nd", 0.3072, 0.5729, 0.8864], ["Nd", 0.9344, 0.4743, 0.741], ["Nd", 0.6975, 0.5198, 0.6558], ["O", 0.3255, 0.1221, 0.6243], ["O", 0.5895, 0.6699, 0.5348], ["O", 0.6048, 0.3807, 0.6187], ["O", 0.3339, 0.4244, 0.653], ["Nd", 0.4286, 0.1688, 0.7564], ["O", 0.5715, 0.5705, 0.7003], ["Nd", 0.2887, 0.0174, 0.4983], ["O", 0.2921, 0.915, 0.5543], ["O", 0.4257, 0.4139, 0.886], ["Nd", 0.6793, 0.7764, 0.586]]}, "definitions": "The barrier for holes is the channel's valence edge less the insulator's, and that for electrons is the insulator's conduction edge less the channel's. By our own rule, the glass's valence edge passes over one filled level for every 20 anions, which in oxides usually puts it 0.2 to 0.7 eV under the highest, and with nitrogen can put it further. Its conduction edge passes over up to as many empty levels that are spread over fewer than ten atoms.", "run_times": ["r²SCAN and HSE06 on the channel's crystal in our DFT code (8 atoms): 28 s on 16 vCPUs (AMD EPYC).", "melt, quench and vibrations of the glass with PET-MAD, 6 runs (95 atoms): 1,860 to 2,078 s each on 4 vCPUs (AMD EPYC).", "r²SCAN relaxation of the glass in our DFT code, 6 runs (95 atoms): 143 to 691 s each on 16 vCPUs (AMD EPYC, Intel Xeon).", "levels of the glass in our DFT code, once with HSE06 and twice with dielectric-dependent PBE0, 6 runs (95 atoms): 255 to 420 s each on 16 vCPUs (AMD EPYC, Intel Xeon).", "melt and quench of the insulator on the channel with PET-MAD, 10 runs (230 atoms): 624 to 1,561 s each on 16 vCPUs (AMD EPYC, Intel Xeon).", "r²SCAN relaxation of the stack in our DFT code, 10 runs (230 atoms): 299 to 681 s each on 16 vCPUs (AMD EPYC, Intel Xeon)."]}